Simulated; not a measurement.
{"formula": "Rb5PaO5", "space_group": "C2/c", "property": "relaxed structure and formation energy", "method": {"name": "r²SCAN", "program": "dft", "known_error": "On compounds of Pa to Cm in our tests, with or without rVV10, it missed over 50 measured formation enthalpies by 0.07 to 0.08 eV per atom and 147 volumes by 2.2% on average. Its competing phases and elements may have used any of our builds. Put on one zero, their energies agreed within 0.13 meV per atom in nine of ten, but about one magnetic run in fifty ended in another state."}, "notes": ["A learned potential took the relaxation's first steps, and DFT finished it. No distortion of lower symmetry was looked for, except any that an order of spins or orbitals brings, so the crystal may be unstable against one.", "The values with spin–orbit coupling rest on a further run, with no atom moved. All the others leave it out. With Pa to Cm we haven't tested the coupling's effect on the formation energy against measurement, and it can differ much between functionals and between programs.", "The hull is built from a list of measured and predicted phases of these elements, in the same method. Most of those were relaxed by a learned potential and then loosely by DFT, which in a few left the potential's cell as it was.", "In our tests the cohesive energies of Th to Cm missed by up to 1 eV per atom.", "A label such as Rb1 counts that element's sites, in the structure's order.", "The formation energy is relative to bcc Rb, tetragonal Pa and O₂ molecules.", "Few compounds of Pa have been made, so a missing competing phase is likelier than usual.", "Protactinium has no stable isotope, so this crystal is radioactive.", "Where empty 5f levels set the gap, that in r²SCAN can be far narrower than a hybrid functional's, and we haven't tested it against measurement.", "With spin–orbit coupling a gap in r²SCAN is usually too narrow, so it needn't be nearer the real one than the gap without."], "values": {"formation_energy_eV_per_atom": -2.203, "energy_above_hull_meV_per_atom": 0, "cohesive_energy_eV_per_atom": 4.41, "band_gap_eV": 2.1, "gap_is_direct": false, "least_direct_gap_eV": 2.17, "density_g_per_cm3": 4.83, "volume_Å3_per_atom": 23.07, "magnetic_order": "none", "formation_energy_with_spin_orbit_eV_per_atom": -2.214, "band_gap_with_spin_orbit_eV": 1.92, "least_direct_gap_with_spin_orbit_eV": 1.94, "dimensions_of_bonding": 3, "is_polar": false, "nearest_neighbours_Å": {"Pa–O": 2.13, "Rb–O": 2.74}, "neighbours": {"Rb1": "5 O (2 at 2.80, 2 at 2.82 and 1 at 2.83 Å)", "Rb2 and Rb3": "5 O at 2.74 to 3.30 Å", "Pa": "5 O (1 at 2.13, 2 at 2.14 and 2 at 2.16 Å) [PaO₅ square pyramid]", "O1 and O2": "1 Pa at 2.13 to 2.14 Å and 5 Rb at 2.80 to 3.08 Å", "O3": "1 Pa at 2.16 Å and 5 Rb at 2.74 to 3.30 Å"}, "shortest_distances_of_other_pairs_Å": {"Rb–Rb": 3.53, "Rb–Pa": 3.82}, "lowest_mixture_of_other_formulas": [{"formula": "Rb3PaO4", "space_group": "P2/c", "share_of_atoms": 0.727, "formation_energy_eV_per_atom": -2.624, "structure_is_by_analogy": true}, {"formula": "Rb2O", "space_group": "Fm-3m", "share_of_atoms": 0.273, "formation_energy_eV_per_atom": -1.059, "structure_is_from": "the Materials Project"}], "energy_above_that_mixture_meV_per_atom": -6}, "structure": {"cell": {"a": 7.581, "b": 11.611, "c": 12.045, "beta": 106.8}, "sites": [["Rb", "4e", 0, 0.0792, 0.25], ["Rb", "8f", 0.129, 0.1277, 0.5519], ["Rb", "8f", 0.1498, 0.3815, 0.0825], ["Pa", "4e", 0, 0.6517, 0.25], ["O", "4e", 0, 0.8354, 0.25], ["O", "8f", 0.1422, 0.3598, 0.621], ["O", "8f", 0.2499, 0.105, 0.1183]], "relaxed_in": "r²SCAN", "before_relaxation": {"source": "a guess, made by putting other elements into another crystal's structure, and relaxing or resizing it with learned potentials", "space_group": "C2/c", "cell": {"a": 7.614, "b": 11.52, "c": 12.267, "beta": 107.5}, "sites": [["Rb", "4e", 0, 0.0829, 0.25], ["Rb", "8f", 0.1253, 0.1275, 0.5526], ["Rb", "8f", 0.1498, 0.3804, 0.08], ["Pa", "4e", 0, 0.6506, 0.25], ["O", "4e", 0, 0.8351, 0.25], ["O", "8f", 0.1388, 0.3619, 0.6228], ["O", "8f", 0.2456, 0.1123, 0.1187]]}}, "notes_on_the_results": {"notes": ["Another structure of this formula, one from Alexandria in space group C2/m, lies 22 meV per atom above the crystal.", "The relaxed crystal is itself among the listed phases, one built by analogy with a form of Na₅TaO₅.", "No moments survive from a start with parallel spins.", "The band gap is indirect, from the zone-boundary point k = (0, 1, 0) to Γ. The least direct gap lies at Γ. Here k is in the reciprocal axes of the conventional cell."]}, "run_times": {"relaxation_and_ground_state": ["The learned potential PET-MAD, first guess at the structure, which DFT may not use (22 atoms): 10 s on 4 vCPUs (Intel Xeon).", "r²SCAN single point, 2 runs (22 atoms): 24 s (12 k-points) and 37 s (18 k-points, spin-polarised) on 4 vCPUs (Intel Xeon).", "r²SCAN single point (22 atoms, 75 k-points): 31 s on 16 vCPUs (Intel Xeon).", "r²SCAN relaxation (22 atoms, 18 k-points, 6 steps): 17 s on 16 vCPUs (Intel Xeon).", "r²SCAN single point with band energies, 2 runs (22 atoms, 18 k-points): 18 s (bands at 19 k-points) and 19 s (bands at 76 k-points) on 16 vCPUs (Intel Xeon).", "r²SCAN+SOC single point with band energies, 2 runs (22 atoms, 12 k-points): 47 s (with a search for the band edges over many further k-points) and 54 s (bands at 12 k-points) on 16 vCPUs (Intel Xeon).", "Together these used 54 vCPU-minutes."]}}